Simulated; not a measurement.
{"formula": "CoPt9Cu2", "space_group": "P4/mmm", "property": "relaxed structure and formation energy", "method": {"name": "r²SCAN", "program": "our DFT code", "known_error": "On magnetic metals in our tests, it missed measured formation enthalpies by 0.08 eV per atom and volumes by 2% on average. Its competing phases and elements may have used any of our builds. Put on one zero, their energies agreed within 0.13 meV per atom in nine of ten, but about one magnetic run in fifty ended in another state."}, "notes": ["A learned potential took the relaxation's first steps, and DFT finished it. No distortion of lower symmetry was looked for, except any that an order of spins or orbitals brings, so the crystal may be unstable against one.", "The values with spin–orbit coupling rest on a further run, with no atom moved and the spins started along c. All the others leave it out. In our tests on six compounds, our DFT code and VASP differed by 0.01 eV per atom on average in the coupling's effect on the formation energy.", "The hull is built from a list of measured and predicted phases of these elements, in the same method. Most of those were relaxed by a learned potential and then loosely by DFT, which in a few left the potential's cell as it was.", "In our tests the cohesive energies of 22 transition metals missed by 0.4 eV per atom on average, and a compound carries its elements' errors in proportion.", "The states at the Fermi level are averaged over about 0.1 eV.", "A label such as Pt1 counts that element's sites, in the structure's order.", "The formation energy is relative to ferromagnetic fcc Co (lower in r²SCAN than its usual form), fcc Pt and fcc Cu.", "Our list of phases has no other structure of this formula, so none was compared.", "r²SCAN puts the magnetic metals Cr, Fe and Co too low in energy beside many of their compounds, so one that has been made can seem unstable, most of all where that element is among its competing phases. In our tests, the formation energies of CoSb, Co₂P, Zr₂Co, HfCo₂, FeGe, FeSi and Cr₃Si lay about 0.1 to 0.2 eV per atom above measured ones, but those of Pt's alloys with Cr or Fe (CrPt₃, FePt, FePt₃ and Fe₃Pt) lay about as far below.", "r²SCAN can give a metal moments that are too large, or that the real one lacks, and can choose the wrong order."], "values": {"formation_energy_eV_per_atom": -0.137, "energy_above_hull_meV_per_atom": 1, "cohesive_energy_eV_per_atom": 5.44, "band_gap_eV": 0.0, "states_at_fermi_level_per_eV_per_atom": 0.79, "unenhanced_sommerfeld_coefficient_mJ_per_K2_per_mol_of_atoms": 1.86, "density_g_per_cm3": 18.6, "volume_Å3_per_atom": 14.45, "magnetic_order": "antiferromagnetic", "kind_of_order_is_decided_in_this_method": true, "net_moment_μB_per_formula_unit": 0.0, "formation_energy_with_spin_orbit_eV_per_atom": -0.124, "band_gap_with_spin_orbit_eV": 0.0, "states_at_fermi_level_with_spin_orbit_per_eV_per_atom": 0.8, "dimensions_of_bonding": 3, "is_polar": false, "nearest_neighbours_Å": {"Co–Pt": 2.73, "Pt–Cu": 2.73, "Pt–Pt": 2.73}, "neighbours": {"Co": "12 Pt at 2.73 Å [cuboctahedron]", "Pt1": "8 Pt at 2.73 Å and 4 Co at 2.73 Å [cuboctahedron]", "Pt2": "4 Cu at 2.73 Å and 8 Pt (4 at 2.73 and 4 at 2.74 Å) [cuboctahedron]", "Pt3": "8 Pt (4 at 2.73 and 4 at 2.74 Å) and 4 Cu at 2.73 Å [cuboctahedron]", "Pt4": "2 Co at 2.73 Å, 8 Pt at 2.73 Å and 2 Cu at 2.74 Å [cuboctahedron]", "Cu": "12 Pt (8 at 2.73 and 4 at 2.74 Å) [cuboctahedron]"}, "shortest_distances_of_other_pairs_Å": {"Cu–Cu": 3.84, "Co–Co": 3.87, "Co–Cu": 3.88}, "lowest_mixture_of_other_formulas": [{"formula": "Pt3Cu", "space_group": "Cmmm", "share_of_atoms": 0.5, "formation_energy_eV_per_atom": -0.141, "structure_is_from": "Alexandria"}, {"formula": "Co2Pt9Cu", "space_group": "P4/mmm", "share_of_atoms": 0.5, "formation_energy_eV_per_atom": -0.136, "structure_is_from": "Alexandria"}], "energy_above_that_mixture_meV_per_atom": 1}, "structure": {"cell": {"a": 3.866, "c": 11.596}, "sites": [["Co", "1a", 0, 0, 0], ["Pt", "1c", 0.5, 0.5, 0], ["Pt", "2e", 0, 0.5, 0.5], ["Pt", "2h", 0.5, 0.5, 0.333], ["Pt", "4i", 0, 0.5, 0.1664], ["Cu", "2g", 0, 0, 0.3343]], "relaxed_in": "r²SCAN", "before_relaxation": {"source": "a calculated one from the Alexandria database", "space_group": "P4/mmm", "cell": {"a": 3.897, "c": 11.691}, "sites": [["Co", "1a", 0, 0, 0], ["Pt", "1c", 0.5, 0.5, 0], ["Pt", "2e", 0, 0.5, 0.5], ["Pt", "2h", 0.5, 0.5, 0.3328], ["Pt", "4i", 0, 0.5, 0.1648], ["Cu", "2g", 0, 0, 0.333]]}}, "run_times": {"relaxation_and_ground_state": ["The learned potential PET-OMat, first guess at the structure, which DFT may not use (12 atoms): 7 s on 4 vCPUs (Intel Xeon).", "Our DFT code, r²SCAN single point, 3 runs (12 atoms): from 16 s (50 k-points, spin-polarised) to 45 s (256 k-points, spin-polarised, light settings) on 4 vCPUs (Intel Xeon), summing to 82 s.", "Our DFT code, r²SCAN single point, 8 runs (spin-polarised): from 15 s (24 atoms, 128 k-points, light settings) to 83 s (24 atoms, 300 k-points) on 16 vCPUs, summing to 4.5 min.", "Our DFT code, r²SCAN relaxation, 3 runs (spin-polarised, 4 steps): from 23 s (12 atoms, 256 k-points) to 2.4 min (24 atoms, 300 k-points) on 16 vCPUs (Intel Xeon), summing to 3.4 min.", "Our DFT code, r²SCAN single point with band energies (24 atoms, 300 k-points, bands at 120 k-points, spin-polarised): 2.7 min on 16 vCPUs (Intel Xeon).", "Our DFT code, r²SCAN single point with density of states (24 atoms, 72 k-points, 576-point k-mesh for the density of states, spin-polarised): 1.9 min on 16 vCPUs (Intel Xeon).", "Our DFT code, r²SCAN+SOC single point with density of states (24 atoms, 72 k-points, 576-point k-mesh for the density of states): 5.7 min on 16 vCPUs (Intel Xeon).", "Together these used 4.9 vCPU-hours."]}}